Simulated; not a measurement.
{"formula": "K2LaPu3O12", "space_group": "C2/m", "property": "electric field gradients and quadrupole couplings", "method": {"name": "r²SCAN+U (U = 1 eV on Pu)", "program": "dft", "known_error": "In our tests on 74 crystals, none a known magnet or with a U, 83 quadrupole couplings lay typically 10% from the measured ones, but small ones can be far off, and in four salts with nearly degenerate d orbitals Fe's Mössbauer splittings were mostly 1.6 to 3 times too large."}, "notes": ["The gradients are for atoms at rest. Vzz is the tensor's principal value of largest size. A coupling is the size of eQVzz/h, for the isotope's tabulated quadrupole moment Q (Stone, IAEA, INDC(NDS)-0833, 2021). A site's number counts its element's sites in the structure's order.", "Spin–orbit coupling is left out, which can move the gradients at and beside Pu. In our tests it moved some heavy elements' by next to nothing, and Bi's in Bi₂Se₃ by over half.", "The gradients are those of the magnetic state, whose order, uneven filling of the orbitals or slight distortion can give a site a gradient or an asymmetry that the structure's symmetry forbids. Where it makes a site's atoms differ, the largest is given. An NQR line leaves out the hyperfine field of that order, which would split it.", "The remaining notes are on the crystal's structure and ground state.", "With spin–orbit coupling a gap in r²SCAN+U is usually too narrow, so it needn't be nearer the real one than the gap without.", "r²SCAN+U can choose the wrong magnetic order, or give one to a crystal that really has none.", "With a U, an order of the f orbitals can distort a crystal far more than it really does."], "caution": "Some of these results are doubtful; see the notes after them.", "values": {"sites": {"K": {"Vzz_1e21_V_per_m2": 0.69, "asymmetry": 0.82, "isotope": "39K", "quadrupole_coupling_size_MHz": 1.0, "highest_NQR_line_MHz": 0.556}, "La": {"Vzz_1e21_V_per_m2": -16.8, "asymmetry": 0.26, "Vzz_axis": "at 30° to its shortest bond (to O)", "isotope": "139La", "quadrupole_coupling_size_MHz": 83.8, "highest_NQR_line_MHz": 17.8}, "Pu1": {"Vzz_1e21_V_per_m2": null}, "Pu2": {"Vzz_1e21_V_per_m2": null}, "O1": {"Vzz_1e21_V_per_m2": 5.27, "asymmetry": 0.07, "isotope": "17O", "quadrupole_coupling_size_MHz": 3.26, "highest_NQR_line_MHz": 0.978}, "O2": {"Vzz_1e21_V_per_m2": -4.3, "asymmetry": 0.3, "isotope": "17O", "quadrupole_coupling_size_MHz": 2.66, "highest_NQR_line_MHz": 0.785}, "O3": {"Vzz_1e21_V_per_m2": -4.02, "asymmetry": 1.0, "isotope": "17O", "quadrupole_coupling_size_MHz": 2.49, "highest_NQR_line_MHz": 0.659}, "O4": {"Vzz_1e21_V_per_m2": 4.47, "asymmetry": 0.21, "isotope": "17O", "quadrupole_coupling_size_MHz": 2.77, "highest_NQR_line_MHz": 0.823}}}, "structure": {"cell": {"a": 11.62, "b": 8.043, "c": 7.156, "beta": 116.18}, "sites": [["K", "4i", 0.4032, 0, 0.6316], ["La", "2a", 0, 0, 0], ["Pu", "2c", 0, 0, 0.5], ["Pu", "4e", 0.25, 0.25, 0], ["O", "4i", 0.1509, 0, 0.4832], ["O", "4i", 0.2412, 0, 0.1105], ["O", "8j", 0.0597, 0.1753, 0.7429], ["O", "8j", 0.147, 0.2978, 0.1229]], "relaxed_in": "r²SCAN+U (U = 1 eV on Pu)", "starting_structure": "a calculated one from the Alexandria database"}, "ground_state": {"method": "r²SCAN+U", "program": "dft", "energy_above_hull_meV_per_atom": 103, "magnetic_order": "ferrimagnetic", "kind_of_order_is_decided_in_this_method": false}, "notes_on_the_results": {"notes": ["In 10²¹ V/m², Vzz comes out as +123 (asymmetry 0.49) at Pu1 and +112 (asymmetry 0.60) at Pu2. That isn't given as a value, since the f shell may be partly filled, and this calculation can't be relied on for which of its orbitals are filled.", "Where the asymmetry is near 1, Vzz's sign and axis say little.", "The remaining notes are on the crystal's structure and ground state.", "The crystal's relaxation began in space group R-3m with 18 atoms in the primitive cell, and didn't keep that symmetry.", "The ground state's moments on plutonium are the spins alone, without the orbital moments that spin–orbit coupling brings. The real moments on plutonium, and their order, may be quite different, or they may vanish.", "The magnetic order is undecided, since the lowest states are too close to rank with confidence.", "The gap depends on the order: in r²SCAN+U and on the same k-points, another state, with opposed spins and no net moment, has a gap that is 0.12 eV wider.", "The electrons with a U may settle in several states, and this is the lowest that a search found in this cell."]}, "run_times": {"this_property": ["r²SCAN+U single point with electric field gradients (18 atoms, 144 k-points, spin-polarised): 62 s on 16 vCPUs (Intel Xeon)."]}}